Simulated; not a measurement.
{"formula": "Ag6S2F3", "space_group": "P-1", "property": "plasma frequency and Fermi velocity", "method": {"name": "r²SCAN", "program": "The DFT code and BoltzTraP2 26.3.1", "known_error": "In our tests on 28 metals, its plasma frequencies missed the measured ones by 13% in the median and were mostly too high, most of all in the magnets Fe and FeSn, at 1.7 and 2.6 times the measured."}, "notes": ["BoltzTraP2 interpolated the bands from 1621 irreducible k-points. The sums over the Fermi surface are at 300 K, without spin–orbit coupling. The plasma frequency is Drude's, unscreened. All electrons are taken to have one mean free path λ, which isn't calculated. Correlations that make electrons heavier are left out."], "structure": {"cell": {"a": 4.708, "b": 4.871, "c": 8.86, "alpha": 105.75, "beta": 102.97, "gamma": 92.93}, "sites": [["Ag", "2i", 0.1359, 0.5286, 0.8744], ["Ag", "2i", 0.247, 0.7463, 0.4488], ["Ag", "2i", 0.4088, 0.1287, 0.2272], ["S", "2i", 0.4183, 0.6215, 0.2067], ["F", "1a", 0, 0, 0], ["F", "2i", -0.003, 0.8056, 0.6275]], "relaxed_in": "r²SCAN", "starting_structure": "a calculated one from the Alexandria database"}, "values": {"plasma_frequency_eV": 1.82, "rms_fermi_velocity_1e5_m_per_s": 2.5, "resistivity_times_mean_free_path_1e-16_ohm_m2": 38.9, "lowest_plasma_frequency_eV": 1.25, "highest_plasma_frequency_eV": 2.25, "resistivity_times_mean_free_path_along_best_axis_1e-16_ohm_m2": 26.8, "resistivity_times_mean_free_path_along_worst_axis_1e-16_ohm_m2": 72.4}, "ground_state": {"method": "r²SCAN", "program": "dft", "energy_above_hull_meV_per_atom": 44, "magnetic_order": "none"}, "notes_on_the_results": {"notes": ["The plasma frequency is 2.25 eV at 17° from [111], 1.81 at 21° from [1−11] and 1.25 at 11° from a, with a root mean square of 1.82. On their own k-mesh, these sums have 0.35 states per eV and atom at the Fermi level.", "The resistivity times λ is 26.8 × 10⁻¹⁶ Ω m² at 22° from [111], 38.5 at 15° from [1−11] and 72.4 at 11° from a, with a harmonic mean of 38.9."]}, "run_times": {"this_property": ["r²SCAN single point with band energies, 6 runs (11 atoms, 280 k-points): from 19 s (bands at 226 k-points) to 36 s (bands at 320 k-points) on 16 vCPUs (AMD EPYC), summing to 2.5 min.", "BoltzTraP2, band interpolation and Boltzmann transport, 3 runs (11 atoms, 4 bands): from 2 s (226 irreducible k-points) to 8 s (1,621 irreducible k-points) on 4 vCPUs (Intel Xeon), summing to 13 s.", "Together these used 41 vCPU-minutes."]}}